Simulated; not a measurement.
{"formula": "V6AuSb", "space_group": "Pm-3", "property": "altermagnetism and spin splitting", "method": {"name": "r²SCAN", "program": "dft", "known_error": "Its classing of a given order agreed with a second analysis for all 137 antiferromagnets in our tests, so it is as sure as the calculated order and structure."}, "notes": ["The values leave out spin–orbit coupling.", "The remaining notes are on the crystal's structure and ground state.", "r²SCAN can give a metal moments that are too large, or that the real one lacks, and can choose the wrong order."], "caution": "The crystal's structure or ground state is in some doubt; see the notes after the results.", "structure": {"cell": {"a": 4.949}, "sites": [["V", "6f", 0.247, 0, 0.5], ["Au", "1a", 0, 0, 0], ["Sb", "1b", 0.5, 0.5, 0.5]], "relaxed_in": "r²SCAN", "starting_structure": "a calculated one from the Open Quantum Materials Database"}, "values": {"is_altermagnet": false, "largest_spin_moment_within_a_sphere_μB": 1.34}, "ground_state": {"method": "r²SCAN", "program": "dft", "energy_above_hull_meV_per_atom": 22, "magnetic_order": "antiferromagnetic"}, "notes_on_the_results": {"notes": ["In the calculated order, spins are opposed in all of the V–V pairs at 2.45 Å and in all at 2.50 Å. The real crystal's pattern can be another.", "It isn't an altermagnet, since an inversion takes one spin's atoms to the other's, which makes the two spins' bands the same at every k-point. None of the orders that were searched is one.", "The remaining notes are on the crystal's structure and ground state.", "In its magnetic order, a distortion strains the crystal by up to 1.0% and shifts atoms by up to 0.04 Å, which is averaged out in the structure that is given."]}}